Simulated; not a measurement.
{"formula": "Na2Li2MnO4", "space_group": "C2/m", "property": "refractive index and optical absorption", "method": {"name": "r²SCAN+U by independent particles, moved to HSE06's gap, without excitons, local fields, phonons or spin–orbit coupling", "program": "dft", "known_error": "We have no test on magnets, and in our tests on 54 other crystals with direct gaps over 1.2 eV, it missed the refractive index measured below the gap by 3% on average."}, "notes": ["In a magnet one shift for all transitions is crude, and those within an ion's own shell, which colour many such crystals, are missing.", "The onsets share the error of HSE06's gap. In our tests on 44 magnetic insulators of 3d metals, HSE06 missed the measured gap, mostly an edge of absorption, by 0.7 eV on average, and was usually too wide.", "Coordinates of k are in the reciprocal axes of the conventional cell.", "The remaining notes are on the crystal's structure and ground state.", "In our tests on oxides, the gap in r²SCAN with a U missed measured ones by 0.5 eV on average, and was about as often too wide as too narrow.", "r²SCAN+U can choose the wrong magnetic order, or give one to a crystal that really has none."], "structure": {"cell": {"a": 10.635, "b": 3.017, "c": 7.529, "beta": 128.72}, "sites": [["Na", "4i", 0.1729, 0, 0.7869], ["Li", "4i", 0.3452, 0, 0.6241], ["Mn", "2a", 0, 0, 0], ["O", "4i", 0.2093, 0, 0.2922], ["O", "4i", 0.4401, 0, 0.1047]], "relaxed_in": "r²SCAN+U (U = 1.7 eV on Mn)", "starting_structure": "a calculated one from the Alexandria database"}, "values": {"refractive_index_at_long_wavelengths": 1.95, "electronic_permittivity": 3.8, "refractive_index_at_589_nm": 2.04, "refractive_index_at_589_nm_by_polarisation": {"at 22° from a": 1.92, "along b": 2.09, "at 60° from c": 2.11}, "birefringence_at_long_wavelengths": 0.166, "birefringence_at_589_nm": 0.19, "abbe_number": 13, "onset_of_direct_absorption_at_1_per_μm_eV": 3.36, "onset_above_band_gap_eV": 0.46, "onset_of_direct_absorption_at_10_per_μm_eV": 3.78, "direct_absorption_at_589_nm_per_μm": 0, "efficiency_of_an_ideal_solar_cell_0.5_μm_thick_by_direct_absorption_percent": 1.6}, "ground_state": {"method": "r²SCAN+U", "program": "dft", "energy_above_hull_meV_per_atom": 40, "magnetic_order": "ferromagnetic"}, "notes_on_the_results": {"notes": ["Every transition is moved up by 1.22 eV, which makes the least direct gap 3.18 eV, as in HSE06. The band gap in HSE06 is 2.90 eV, and without phonons nothing is absorbed between the two.", "The transition across r²SCAN+U's least direct gap, at the zone-boundary point k = (1, 0, 0), is forbidden or nearly so: its Kane energy 2|p|²/m is under 0.01 eV. The first transition at that point whose mean Kane energy is 1 eV or more lies 2.10 eV higher.", "The polarisations' onsets lie close together: their spread, from where one reaches 1 per μm to where all do, is 0.07 eV.", "Up to 10 eV, the mean ε₂, smoothed by 0.1 eV, has peaks of 5.5 at 5.6 eV, 3.0 at 7.7 eV and 1.7 at 8.6 eV.", "Sunlight (AM1.5G) offers 2.4 mA/cm² above the band gap of 2.90 eV, of which a film 500 nm thick on a mirror, with no reflection at its front, absorbs 0.7 by direct transitions. With only the radiative loss of a perfect absorber with that gap, a film's efficiency would be 1.6%."]}, "run_times": {"this_property": ["HSE06 single point with band energies (9 atoms, 81 k-points, bands at 7 k-points, spin-polarised): 34 s on 16 vCPUs (Intel Xeon).", "r²SCAN+U single point with independent-particle optics (9 atoms, 480 k-points, 120-point k-mesh for the optics, 62 bands, k·p interpolation between the k-points, spin-polarised): 12 s on 16 vCPUs (AMD EPYC).", "r²SCAN+U single point with independent-particle optics (9 atoms, 480 k-points, 1 k-point for the optics, 18 empty bands, spin-polarised): 32 s on 16 vCPUs (Intel Xeon).", "Together these used 21 vCPU-minutes."]}}